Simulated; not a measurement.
{"formula": "La2RhZn3", "space_group": "Pmm2", "property": "orbital make-up of the electronic states", "method": {"name": "r²SCAN, with Löwdin's projections of the states", "program": "our DFT code", "known_error": "In our tests on 61 crystals, our DFT code and VASP agreed within 0.05 eV on a centre and 1 point on a share nine times in ten, but another choice of orbitals often changes a share by 10 to 60% of itself, and typically moves a centre by 0.1 eV, or by 0.3 for an early metal's d and 0.7 for a metal's p."}, "notes": ["Our DFT code projects the states on free atoms' orbitals, made orthogonal by Löwdin's method, and our own script averages over energy, so counts and shares are approximate.", "A shell's centre is the mean energy of the middle 80% of its filled states, over all its element's atoms, and its marks are the means around their 10% and 90% points. Its count includes its share of the bonds, so a formally empty shell has one too.", "In our tests against measurement (in arXiv:1505.05245 and arXiv:2007.11150), r²SCAN put the d states of Zn and Cd 1.6 to 3.2 eV too high.", "Energies are from the Fermi level, and states are counted down to −12 eV, or −17 for La 5d and Zn 3d. A shell may have gaps between its marks, so its centre is a mean and needn't be a level. Weight in a distant band can pull a mark far out, and the centre too.", "Densities of states are of both spins, and are converged to about 5%, except beside narrow peaks and in dips. Those at the Fermi level are averaged over about 0.1 eV, so beside a steep edge they take in its tail.", "The rest of the states lies in shells that aren't named, such as most elements' outer s, or in no orbital, as between the atoms. Most metals' empty p shells aren't projected on, so their neighbours' counts and shares take in part of that weight.", "The d shell of La is wide enough to take in part of the neighbours' states, so its weight in the filled states and at the Fermi level can be too high.", "The f shell of La is empty in the free atom, so its count is mixed in from other states, and its weight in the filled states and at the Fermi level depends much on the projection."], "values": {"filled_shells": {"La 5d": {"electrons_per_atom": 2.5, "centre_eV": -2.04, "lower_mark_eV": -5.3, "upper_mark_eV": -0.2}, "La 4f": {"electrons_per_atom": 0.2, "centre_eV": -1.46, "lower_mark_eV": -4.1, "upper_mark_eV": -0.1}, "Rh 4d": {"electrons_per_atom": 8.5, "centre_eV": -2.19, "lower_mark_eV": -3.2, "upper_mark_eV": -1.2}, "Zn 3d": {"electrons_per_atom": 9.9, "centre_eV": -7.34, "lower_mark_eV": -7.7, "upper_mark_eV": -7.0}}, "states_at_the_fermi_level_per_eV_per_atom": 0.73, "mean_states_per_eV_per_atom_in_ranges_from_the_fermi_level": {"−1.5 to 0 eV": 0.58, "−0.3 to 0 eV": 0.74, "0 to 0.3 eV": 0.65, "0 to 1.5 eV": 0.78}, "shares_at_the_fermi_level_percent": {"La 5d": 51, "Rh 4d": 7, "La 4f": 6, "Zn 3d": 1, "the rest": 35}, "states_at_the_fermi_level_per_eV_per_atom_of_its_element": {"La 5d": 1.12, "La 4f": 0.13, "Rh 4d": 0.3, "Zn 3d": 0.011}}, "structure": {"cell": {"a": 3.952, "b": 4.512, "c": 7.577}, "sites": [["La", "1a", 0, 0, 0], ["La", "1b", 0, 0.5, 0.4545], ["Rh", "1c", 0.5, 0, 0.2954], ["Zn", "1c", 0.5, 0, 0.6394], ["Zn", "1d", 0.5, 0.5, 0.1339], ["Zn", "1d", 0.5, 0.5, 0.7998]], "relaxed_in": "r²SCAN", "starting_structure": "a calculated one from the Alexandria database"}, "ground_state": {"method": "r²SCAN", "program": "our DFT code", "energy_above_hull_meV_per_atom": 40, "magnetic_order": "none"}, "notes_on_the_results": {"notes": ["Within 1.5 eV of the Fermi level the density of states, per eV and atom and averaged over about 0.1 eV, is highest (0.96) at +0.60 eV. Within 1.5 eV of the Fermi level it is lowest (0.37) at −0.90 eV."]}, "run_times": {"this_property": ["Our DFT code, r²SCAN single point with density of states (6 atoms, 360 k-points, 2,295-point k-mesh for the density of states): 31 s on 16 vCPUs (AMD EPYC)."]}}